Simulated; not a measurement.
{"formula": "Cs2Hg3I8·H2O", "space_group": "Cm", "property": "surface energy and band edges", "of": {"face": "(1 1 0)", "terminations": ["I, with HgI at 1.03 Å beneath it as cut", "H, with I at 0.45 Å beneath it as cut"]}, "method": {"name": "r²SCAN+rVV10 on a slab", "program": "dft"}, "notes": ["The cut isn't flat, but goes round some atoms.", "The cut breaks 3.4 Cs–I (3.93 to 3.98 Å) and 1.1 Hg–I (2.90 Å) bonds per nm², besides 1.1 H···I (2.78 Å) hydrogen bonds, for the two new faces together.", "The slab's two sides differ, so its energy and stress are their means, and any pair of numbers is in the order of the terminations.", "The slab is bare and stoichiometric. A learned potential (PET-OMat) chose its cut.", "The values leave out spin–orbit coupling.", "The remaining notes are on the crystal's structure and ground state.", "The gap of a halide in r²SCAN+rVV10 is typically 25 to 35% too narrow, by our tests.", "With spin–orbit coupling a gap in r²SCAN+rVV10 is usually too narrow, so it needn't be nearer the real one than the gap without."], "caution": "Some of these results are doubtful; see the notes after them.", "values": {"mean_surface_energy_J_per_m2": null, "ionisation_energy_eV": null, "electron_affinity_eV": null}, "structure": {"cell": {"a": 7.401, "b": 21.71, "c": 7.627, "beta": 107.65}, "sites": [["Cs", "4b", 0, 0.1235, 0], ["Hg", "2a", 0.2378, 0, 0.5642], ["Hg", "4b", 0.3556, 0.1955, 0.6394], ["O", "2a", 0.8173, 0, 0.8069], ["H", "2a", 0.6923, 0, 0.8232], ["H", "2a", 0.7929, 0, 0.6747], ["I", "2a", 0.3709, 0, 0.9392], ["I", "2a", 0.8806, 0, 0.3261], ["I", "4b", 0.0091, 0.3045, 1.0119], ["I", "4b", 0.4544, 0.0976, 0.444], ["I", "4b", 0.4495, 0.3103, 0.4946]], "relaxed_in": "r²SCAN+rVV10", "starting_structure": "a measured one from the Crystallography Open Database", "slab": {"atoms": 48, "thickness_A": 20.1, "surface_cell": {"a": 7.63, "b": 11.47, "gamma": 84.4}}}, "ground_state": {"method": "r²SCAN+rVV10", "program": "dft", "energy_above_hull_meV_per_atom": 0, "magnetic_order": "none"}, "notes_on_the_results": {"notes": ["As cut, the slab has an electric field inside, from a polar cut or from charge that passes between its sides, and it wasn't relaxed. Another termination of this face needn't have one. Such a field tilts a slab's levels, and makes its energy depend on its thickness. So its figures are unreliable, and none is given as a value."], "on_the_method": {"known_error": "None applies, since it gives no value."}}, "run_times": {"this_property": ["The learned potential PET-OMat, first guess at the structure, which DFT may not use (16 atoms): 8 s on 4 vCPUs (AMD EPYC).", "The learned potential PET-OMat, screening and relaxations of candidate slabs, 5 runs (at most 128 atoms): from 85 s (1 face) to 6.7 min (14 faces) on 16 vCPUs, summing to 15 min.", "r²SCAN+rVV10 single point, 19 runs: from 23 s (32 atoms, 16 k-points) to 16 min (96 atoms, 20 k-points, cell with vacuum) on 16 vCPUs (Intel Xeon), summing to 74 min.", "r²SCAN+rVV10 single point, 7 runs (16 atoms): from 30 s (24 k-points) to 83 s (28 k-points) on 4 vCPUs (Intel Xeon), summing to 6.9 min.", "r²SCAN+rVV10 relaxation in a fixed cell, 2 runs (9 k-points, cell with vacuum): 28 s (16 atoms, 8 steps) and 60 s (32 atoms, 7 steps) on 16 vCPUs (Intel Xeon).", "r²SCAN+rVV10 single point with band energies (32 atoms, 9 k-points, bands at 20 k-points, cell with vacuum): 78 s on 16 vCPUs (Intel Xeon).", "r²SCAN+rVV10 single point with band energies, 2 runs (16 atoms, bands at 1 k-point): 21 s (15 k-points) and 52 s (20 k-points) on 4 vCPUs (Intel Xeon).", "HSE06 single point with band energies (16 atoms, 20 k-points, bands at 2 k-points): 46 s on 32 vCPUs (Intel Xeon).", "HSE06 single point (16 atoms, 4 k-points, cell with vacuum): 34 s on 16 vCPUs (Intel Xeon).", "Together these used 26 vCPU-hours.", "These runs were for 9 cuts of its faces together."]}}